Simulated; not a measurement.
{"formula": "CaAc4Se7", "space_group": "Cm", "property": "orbital make-up of the electronic states", "method": {"name": "r²SCAN+rVV10, with Löwdin's projections of the states", "program": "our DFT code", "known_error": "In our tests on 61 crystals, our DFT code and VASP agreed within 0.05 eV on a centre and 1 point on a share nine times in ten, but another choice of orbitals often changes a share by 10 to 60% of itself, and typically moves a centre by 0.1 eV, or by 0.3 for an early metal's d and 0.7 for a metal's p."}, "notes": ["Our DFT code projects the states on free atoms' orbitals, made orthogonal by Löwdin's method, and our own script averages over energy, so counts and shares are approximate.", "A shell's centre is the mean energy of the middle 80% of its filled states, over all its element's atoms, and its marks are the means around their 10% and 90% points. Its count includes its share of the bonds, so a formally empty shell has one too.", "Energies are from the valence-band top, and states are counted down to −12 eV, or −17 for Ac 6d and Se 4p. A shell may have gaps between its marks, so its centre is a mean and needn't be a level. Weight in a distant band can pull a mark far out, and the centre too.", "The shares of the highest filled and the lowest empty state are means over any states that are degenerate with them. Those within 0.3 eV can differ, since a flatter band nearby can outweigh that state.", "The rest of the states lies in shells that aren't named, such as most elements' outer s, or in no orbital, as between the atoms. Most metals' empty p shells aren't projected on, so their neighbours' counts and shares take in part of that weight.", "The empty d shell of Ca is projected on for the shares, and not for the counts.", "The d shells of Ca and Ac are wide enough to take in part of the neighbours' states, so their weight in the filled states can be too high.", "The f shell of Ac is empty in the free atom, so its count is mixed in from other states, and its weight in the filled states depends much on the projection.", "r²SCAN puts the empty f levels of Ac too low, so their share of the lowest empty states can be too high.", "These states are calculated without spin–orbit coupling, which would split Se 4p.", "The remaining notes are on the crystal's structure and ground state.", "The gap in r²SCAN+rVV10 is typically 20 to 30% too narrow, by our tests."], "structure": {"cell": {"a": 14.387, "b": 4.333, "c": 12.715, "beta": 105.75}, "sites": [["Ca", "2a", 0, 0, 0], ["Ac", "2a", 0.1229, 0, 0.4183], ["Ac", "2a", 0.229, 0, 0.8586], ["Ac", "2a", 0.4312, 0, 0.6331], ["Ac", "2a", 0.8174, 0, 0.2277], ["Se", "2a", 0.0813, 0, 0.6384], ["Se", "2a", 0.1602, 0, 0.1958], ["Se", "2a", 0.3883, 0, 0.0766], ["Se", "2a", 0.4616, 0, 0.3792], ["Se", "2a", 0.5967, 0, 0.9079], ["Se", "2a", 0.7835, 0, 0.4767], ["Se", "2a", 0.8537, 0, 0.7819]], "relaxed_in": "r²SCAN+rVV10", "starting_structure": "a calculated one from the Alexandria database"}, "values": {"filled_shells": {"Ac 6d": {"electrons_per_atom": 1.8, "centre_eV": null, "lower_mark_eV": null, "upper_mark_eV": -1.0}, "Ac 5f": {"electrons_per_atom": 0.5, "centre_eV": -2.38, "lower_mark_eV": -10.9, "upper_mark_eV": -0.6}, "Se 4p": {"electrons_per_atom": 4.7, "centre_eV": -1.62, "lower_mark_eV": -2.8, "upper_mark_eV": -0.6}}, "shares_within_0.3_eV_of_the_valence_band_top_percent": {"Se 4p": 87, "Ac 5f": 7, "Ac 6d": 4, "Ca 3d": 1, "the rest": 2}, "shares_within_0.3_eV_of_the_conduction_band_bottom_percent": {"Ac 6d": 81, "Se 4p": 7, "Ac 5f": 5, "Ca 3d": 4, "the rest": 4}, "shares_of_the_highest_filled_state_percent": {"Se 4p": 89, "Ac 5f": 7, "Ac 6d": 2, "the rest": 2}, "shares_of_the_lowest_empty_state_percent": {"Ac 6d": 81, "Se 4p": 6, "Ca 3d": 5, "Ac 5f": 3, "the rest": 5}}, "ground_state": {"method": "r²SCAN+rVV10", "program": "our DFT code", "energy_above_hull_meV_per_atom": 59, "magnetic_order": "none"}, "notes_on_the_results": {"notes": ["Part of Ac 6d lies far down, among the s bands, which pull its lower mark down to −11.8 eV, and can pull its centre too, which comes out at −3.25 eV, so neither is given as a value."]}, "run_times": {"this_property": ["Our DFT code, r²SCAN+rVV10 single point with density of states, 2 runs (12 atoms, 108 k-points, 980-point k-mesh for the density of states): 5.1 to 7.5 min each on 16 vCPUs (Intel Xeon).", "Of these, the runs added for the analysis of the shells (methods run: r²SCAN+rVV10) used 2.0 vCPU-hours.", "Of these, the runs added for the analysis of the band edges (methods run: r²SCAN+rVV10) used 82 vCPU-minutes.", "A calculation may also rest on runs that weren't added for it."]}}